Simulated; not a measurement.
{"formula": "VRhSn", "space_group": "F-43m", "property": "effective masses", "method": {"name": "r²SCAN without spin–orbit coupling or phonons, as the bare bands' conductivity masses, averaged over each edge's carriers at 300 K", "program": "The DFT code and BoltzTraP2 26.3.1", "known_error": "We have no test on the edges of a gap that may lie between d levels, whose masses depend strongly on the functional."}, "notes": ["The distance to the next band is the least at one k-point, among the states within 0.1 eV of the edge.", "Spin–orbit coupling on its heavy atoms can change the masses markedly.", "The remaining notes are on the crystal's structure and ground state.", "In an intermetallic compound, boride, carbide or silicide of a transition metal, the gap in r²SCAN can be too wide as well as too narrow."], "caution": "Some of these results are doubtful; see the notes after them.", "structure": {"cell": {"a": 6.015}, "sites": [["V", "4a", 0, 0, 0], ["Rh", "4c", 0.25, 0.25, 0.25], ["Sn", "4b", 0.5, 0.5, 0.5]], "relaxed_in": "r²SCAN", "starting_structure": "a calculated one from the Open Quantum Materials Database"}, "values": {"electron_mass_mₑ": 0.48, "electron_density_of_states_mass_mₑ": 1.1, "effective_density_of_conduction_states_at_300_K_per_cm3": 3e+19, "conduction_bottom_at": "X", "distance_to_the_next_conduction_band_eV": 0.51, "hole_mass_mₑ": 1.3, "hole_density_of_states_mass_mₑ": 7.1, "effective_density_of_valence_states_at_300_K_per_cm3": 4.7e+20, "valence_top_at": "W", "distance_to_the_next_valence_band_eV": 0.0}, "ground_state": {"method": "r²SCAN", "program": "dft", "energy_above_hull_meV_per_atom": 69, "magnetic_order": "none"}, "notes_on_the_results": {"notes": ["HSE06 puts the valence top at L, so the holes' masses may differ from these.", "The gap of these bands, 0.63 eV, is well under HSE06's with spin–orbit coupling, 1.28, but HSE06 can overstate the gaps of such compounds, so either may be the nearer."]}, "run_times": {"this_property": ["r²SCAN single point with band energies, 6 runs (3 atoms, 432 k-points): from 5 s (bands at 45 k-points) to 11 s (bands at 320 k-points) on 4 vCPUs (AMD EPYC), summing to 50 s.", "BoltzTraP2, band interpolation and Boltzmann transport (3 atoms, 4 bands, 615 irreducible k-points): 64 s on 4 vCPUs (AMD EPYC).", "Together these used 7.6 vCPU-minutes."]}}